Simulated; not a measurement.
{"material": "amorphous Si₀.₇Nd₀.₃O₁.₈₅ on 4H-SiC", "family": "amorphous insulators on GaN and silicon carbide", "design": {"channel": "4H-SiC", "host": "Si", "guest": "Nd", "share": 0.3, "nitrogen": 0}, "what": "one cell of amorphous Si₀.₇Nd₀.₃O₁.₈₅", "formula": "Nd12O74Si28", "method": "Quenched from the melt with the learned potential PET-MAD, which also gave the vibrations, and relaxed with its cell in r²SCAN (our DFT code). The gap with vibrations is from one snapshot, so its difference from the gap at rest is noisy. A gap is at Γ. It passes over one filled level for every 20 anions, and up to as many empty ones that are spread over fewer than ten atoms. The optical permittivity is from r²SCAN in VASP.", "check_against_measurements": {"summary": "Barriers for holes were compared with 18 photoemission values from three groups, mostly of simple oxides on GaN. A change of insulator within one group's values was 0.63 eV off, against 1.03 eV for predicting no change, but among the metal oxides alone it was hardly better than predicting no change. Barriers for electrons failed the same check (1.6 eV off, no better than no change), and oxynitrides, the interface's own dipole and the other properties are unchecked.", "properties": {"barrier for holes": {"bar": "missed, with an error in a change of 0.63 eV, where 0.5 was allowed and predicting no change gives 1.03", "least_change_taken_as_resolved": "0.65 eV"}}, "failed": {"barrier for electrons": "an error in a change of 1.63 eV, against a bar of 0.50 and 1.60 for predicting no change"}}, "known_limit": "Against 12 measured cases on GaN and SiC, ten of this method's conduction edges were within about 0.8 eV, as often high as low. MgO's was about 3 eV too low, and that of an oxide of Al and Ti 1.5 eV too high. So a change in the barrier for electrons between insulators was no better than predicting none. Where our DFT code holds a lanthanide's 4f shell in the core, it uses pslibrary's PAW files with an added f projector. That projector was set by agreement with VASP, so a repeat in VASP isn't wholly independent.", "caveats": ["The learned potential treated Nd as La. DFT has Nd with its 4f shell in the core, so the edges leave out any 4f levels.", "By our own rule, a cell is partly crystallised if its cations' strongest Bragg peak is over half a perfect crystal's. Glassy ones have 0.15 to 0.4 of it, and some lie between.", "The hybrid's gaps of these glasses can miss those of real films by about 2 eV either way. Silica's is 9.9 eV against a measured 8.9 (Afanas'ev and Stesmans, 2000), and MgO's barriers on GaN are 2.3 eV for holes and 0.1 for electrons, against a measured 1.2 and 2.8 (Supardan and colleagues, 2019)."], "quench_ps": 13.8, "partly_crystallised": false, "density_g_cm3": 3.812, "optical_permittivity_zz": 2.695, "gap_ev": {"r2scan": 5.148, "hse06": 6.228, "dielectric_dependent_pbe0": 8.167, "dielectric_dependent_pbe0_with_vibrations": 7.864}, "cations": {"Nd": {"anions_around": 7.167, "median_bond_angstrom": 2.488}, "Si": {"anions_around": 4.0, "median_bond_angstrom": 1.622}}, "largest_force_left_ev_angstrom": 0.055, "structure_from_learned_potential": {"lattice_angstrom": [[11.809, 0.0, 0.0], [0.0, 11.809, 0.0], [0.0, 0.0, 11.809]], "sites_fractional": [["O", 0.7537, 0.8647, 0.8959], ["Nd", 0.021, 0.0221, 0.1457], ["O", 0.3923, 0.1268, 0.2565], ["O", 0.9044, 0.6762, 0.9885], ["Si", 0.9873, 0.5573, 0.5653], ["O", 0.6264, 0.8002, 0.7157], ["Si", 0.5241, 0.8574, 0.1741], ["O", 0.2861, 0.4668, 0.7604], ["Si", 0.018, 0.7539, 0.9954], ["O", 0.0038, 0.1983, 0.8666], ["O", 0.9013, 0.1463, 0.2968], ["Si", 0.555, 0.1781, 0.7005], ["O", 0.3434, 0.0796, 0.9687], ["Si", 0.3099, 0.9634, 0.5353], ["O", 0.7997, 0.808, 0.5446], ["O", 0.1901, 0.9555, 0.4767], ["Si", 0.5016, 0.3225, 0.9068], ["Si", 0.5894, 0.2548, 0.3649], ["O", 0.363, 0.3066, 0.8985], ["Si", 0.9131, 0.7904, 0.6166], ["O", 0.0929, 0.6146, 0.4991], ["O", 0.8423, 0.0653, 0.5104], ["O", 0.3647, 0.8422, 0.5796], ["O", 0.5626, 0.2338, 0.8237], ["O", 0.0589, 0.4517, 0.2487], ["Si", 0.3185, 0.9633, 0.0297], ["O", 0.8568, 0.3147, 0.5719], ["O", 0.7332, 0.3544, 0.0891], ["Si", 0.6018, 0.3416, 0.1294], ["O", 0.9753, 0.8822, 0.949], ["O", 0.7076, 0.2981, 0.4242], ["Si", 0.1934, 0.4421, 0.2219], ["O", 0.3641, 0.7366, 0.3822], ["O", 0.5381, 0.4506, 0.9011], ["O", 0.5261, 0.272, 0.0349], ["O", 0.6154, 0.2531, 0.2314], ["O", 0.4575, 0.6299, 0.5454], ["Nd", 0.0012, 0.6343, 0.3029], ["Si", 0.4435, 0.7561, 0.4891], ["O", 0.8167, 0.4824, 0.9361], ["O", 0.2399, 0.4036, 0.1023], ["Si", 0.7214, 0.3278, 0.5618], ["Si", 0.825, 0.3579, 0.9889], ["O", 0.0229, 0.8361, 0.5486], ["Nd", 0.6755, 0.9653, 0.546], ["Nd", 0.497, 0.6045, 0.012], ["Si", 0.2593, 0.3517, 0.8201], ["O", 0.7894, 0.7306, 0.2766], ["O", 0.6598, 0.8689, 0.1548], ["O", 0.575, 0.1184, 0.3947], ["O", 0.7986, 0.2578, 0.8962], ["Nd", 0.4382, 0.5143, 0.3506], ["O", 0.2503, 0.5624, 0.2608], ["O", 0.5023, 0.9306, 0.2887], ["Si", 0.8801, 0.1456, 0.9098], ["Nd", 0.0175, 0.2811, 0.6563], ["O", 0.122, 0.1917, 0.0618], ["O", 0.8376, 0.5175, 0.2471], ["O", 0.2424, 0.3372, 0.3072], ["Nd", 0.4345, 0.8922, 0.7804], ["Nd", 0.6839, 0.6343, 0.538], ["O", 0.438, 0.9145, 0.0821], ["Si", 0.876, 0.9096, 0.8551], ["Si", 0.464, 0.0519, 0.3386], ["O", 0.2225, 0.9552, 0.1266], ["O", 0.0787, 0.3222, 0.4645], ["O", 0.7033, 0.6529, 0.8813], ["O", 0.3078, 0.6722, 0.0119], ["O", 0.7727, 0.9529, 0.338], ["O", 0.2816, 0.8742, 0.9259], ["O", 0.1138, 0.7188, 0.9009], ["O", 0.5379, 0.7886, 0.9134], ["Si", 0.8758, 0.0427, 0.3819], ["Nd", 0.256, 0.5908, 0.6222], ["O", 0.1173, 0.7948, 0.3422], ["O", 0.4844, 0.7267, 0.1792], ["O", 0.2812, 0.4415, 0.495], ["O", 0.71, 0.6154, 0.0976], ["O", 0.5541, 0.0415, 0.7008], ["Si", 0.0808, 0.8848, 0.435], ["O", 0.2605, 0.2157, 0.5061], ["Nd", 0.908, 0.3463, 0.3465], ["Nd", 0.2681, 0.7578, 0.2064], ["O", 0.0733, 0.7435, 0.1185], ["Si", 0.0631, 0.2736, 0.9722], ["O", 0.9564, 0.3419, 0.0299], ["Si", 0.2507, 0.7361, 0.9059], ["O", 0.9121, 0.8514, 0.7381], ["O", 0.5318, 0.4546, 0.1603], ["O", 0.3007, 0.0465, 0.6472], ["O", 0.5692, 0.807, 0.4818], ["Si", 0.7339, 0.6049, 0.24], ["O", 0.9973, 0.973, 0.3704], ["O", 0.4893, 0.3366, 0.3985], ["Si", 0.215, 0.3336, 0.4441], ["O", 0.8868, 0.8894, 0.1613], ["O", 0.6371, 0.5843, 0.3351], ["O", 0.1434, 0.3533, 0.8935], ["O", 0.439, 0.2257, 0.6436], ["Si", 0.3111, 0.1863, 0.6289], ["O", 0.4034, 0.018, 0.4571], ["O", 0.8577, 0.0429, 0.8218], ["Nd", 0.3194, 0.2243, 0.1077], ["O", 0.6612, 0.2188, 0.6242], ["O", 0.9196, 0.6549, 0.6407], ["Si", 0.6576, 0.7792, 0.8467], ["O", 0.2316, 0.2494, 0.7235], ["O", 0.898, 0.5257, 0.4648], ["O", 0.0379, 0.4674, 0.6557], ["Si", 0.788, 0.6076, 0.9801], ["O", 0.888, 0.1023, 0.0351], ["O", 0.6717, 0.4493, 0.591], ["Si", 0.7759, 0.8634, 0.2293], ["O", 0.3092, 0.72, 0.7835]]}, "structure_after_r2scan": {"lattice_angstrom": [[11.691, 0.058, 0.041], [0.058, 11.76, 0.026], [0.041, 0.026, 11.729]], "sites_fractional": [["O", 0.7537, 0.8622, 0.8926], ["Nd", 0.0152, 0.0271, 0.1456], ["O", 0.3918, 0.1241, 0.2538], ["O", 0.901, 0.6786, 0.9835], ["Si", 0.9938, 0.5661, 0.5649], ["O", 0.6134, 0.7981, 0.7195], ["Si", 0.5229, 0.8478, 0.1824], ["O", 0.2919, 0.4646, 0.7594], ["Si", 0.018, 0.7509, 0.9963], ["O", 0.0044, 0.1962, 0.8631], ["O", 0.8964, 0.1532, 0.2968], ["Si", 0.5599, 0.1771, 0.7065], ["O", 0.3505, 0.0722, 0.9754], ["Si", 0.3088, 0.963, 0.5346], ["O", 0.7895, 0.8093, 0.5522], ["O", 0.1876, 0.9565, 0.4768], ["Si", 0.4974, 0.3201, 0.9114], ["Si", 0.5925, 0.2602, 0.3688], ["O", 0.3587, 0.2979, 0.899], ["Si", 0.9091, 0.7946, 0.6159], ["O", 0.0999, 0.6235, 0.4977], ["O", 0.832, 0.0622, 0.5067], ["O", 0.3642, 0.8416, 0.5817], ["O", 0.5644, 0.2293, 0.8326], ["O", 0.0622, 0.4509, 0.2539], ["Si", 0.3122, 0.9566, 0.0317], ["O", 0.8639, 0.3161, 0.5728], ["O", 0.7251, 0.3578, 0.0793], ["Si", 0.5975, 0.3441, 0.1314], ["O", 0.9778, 0.8818, 0.9499], ["O", 0.7112, 0.3024, 0.4288], ["Si", 0.1963, 0.44, 0.2188], ["O", 0.3577, 0.7467, 0.38], ["O", 0.5304, 0.4493, 0.9066], ["O", 0.5161, 0.2723, 0.0431], ["O", 0.6205, 0.2579, 0.2346], ["O", 0.4545, 0.6281, 0.5377], ["Nd", 0.0056, 0.6318, 0.3032], ["Si", 0.4402, 0.7576, 0.4858], ["O", 0.8174, 0.485, 0.9293], ["O", 0.2354, 0.3987, 0.0963], ["Si", 0.7265, 0.331, 0.5675], ["Si", 0.8226, 0.3597, 0.9832], ["O", 0.0127, 0.8404, 0.5376], ["Nd", 0.6673, 0.9657, 0.5401], ["Nd", 0.5019, 0.6076, 0.0151], ["Si", 0.2595, 0.3502, 0.8181], ["O", 0.7978, 0.7267, 0.277], ["O", 0.659, 0.8562, 0.1519], ["O", 0.5753, 0.1227, 0.3976], ["O", 0.7992, 0.262, 0.8874], ["Nd", 0.4398, 0.52, 0.3482], ["O", 0.257, 0.56, 0.2543], ["O", 0.5151, 0.9331, 0.2907], ["Si", 0.8775, 0.1469, 0.9066], ["Nd", 0.0233, 0.2972, 0.6677], ["O", 0.122, 0.1887, 0.0585], ["O", 0.8426, 0.5109, 0.2503], ["O", 0.2459, 0.3336, 0.3036], ["Nd", 0.4312, 0.8917, 0.7776], ["Nd", 0.6813, 0.6364, 0.5363], ["O", 0.4173, 0.895, 0.1025], ["Si", 0.8775, 0.9092, 0.8554], ["Si", 0.4672, 0.0532, 0.3378], ["O", 0.2059, 0.9495, 0.1202], ["O", 0.0855, 0.3194, 0.4722], ["O", 0.6909, 0.6532, 0.889], ["O", 0.3128, 0.6708, 0.01], ["O", 0.7711, 0.9518, 0.3321], ["O", 0.2826, 0.8721, 0.922], ["O", 0.1155, 0.7159, 0.9007], ["O", 0.5323, 0.7986, 0.922], ["Si", 0.8705, 0.0452, 0.378], ["Nd", 0.2605, 0.5874, 0.6206], ["O", 0.1159, 0.7975, 0.3343], ["O", 0.4861, 0.7156, 0.1908], ["O", 0.2845, 0.4443, 0.4889], ["O", 0.7115, 0.611, 0.1017], ["O", 0.5581, 0.0397, 0.7009], ["Si", 0.0789, 0.888, 0.4274], ["O", 0.2749, 0.2153, 0.5006], ["Nd", 0.9133, 0.348, 0.3591], ["Nd", 0.2661, 0.7555, 0.2017], ["O", 0.0716, 0.7281, 0.1198], ["Si", 0.0618, 0.2724, 0.9695], ["O", 0.9545, 0.3426, 0.0263], ["Si", 0.2534, 0.7331, 0.9026], ["O", 0.9191, 0.8547, 0.7373], ["O", 0.5282, 0.459, 0.1636], ["O", 0.3022, 0.0461, 0.6478], ["O", 0.5679, 0.8045, 0.4786], ["Si", 0.7395, 0.6008, 0.2436], ["O", 0.9976, 0.9805, 0.3621], ["O", 0.491, 0.3433, 0.4007], ["Si", 0.2218, 0.3327, 0.4425], ["O", 0.8878, 0.8871, 0.1548], ["O", 0.6424, 0.5832, 0.3413], ["O", 0.1383, 0.354, 0.8863], ["O", 0.4423, 0.2261, 0.6505], ["Si", 0.3154, 0.186, 0.6273], ["O", 0.4059, 0.0146, 0.4566], ["O", 0.8544, 0.0424, 0.8222], ["Nd", 0.3172, 0.2202, 0.1058], ["O", 0.6659, 0.2223, 0.6311], ["O", 0.9197, 0.659, 0.641], ["Si", 0.6505, 0.7821, 0.8508], ["O", 0.2299, 0.2501, 0.7186], ["O", 0.9053, 0.5301, 0.4652], ["O", 0.0502, 0.4803, 0.6579], ["Si", 0.7861, 0.6077, 0.98], ["O", 0.8831, 0.1088, 0.0346], ["O", 0.6788, 0.4536, 0.5984], ["Si", 0.7776, 0.8593, 0.2255], ["O", 0.3118, 0.718, 0.7785]]}, "run_times": ["r²SCAN and HSE06 on the channel's crystal in our DFT code (8 atoms): 8 s on 16 vCPUs (Intel Xeon).", "melt, quench and vibrations of the glass with PET-MAD, 6 runs (114 atoms): 889 to 2,690 s each on 4 vCPUs (AMD EPYC, Intel Xeon).", "r²SCAN relaxation of the glass in our DFT code, 6 runs (114 atoms): 213 to 522 s each on 16 vCPUs (AMD EPYC, Intel Xeon).", "levels of the glass in our DFT code, once with HSE06 and twice with dielectric-dependent PBE0, 6 runs (114 atoms): 243 to 444 s each on 16 vCPUs (AMD EPYC, Intel Xeon).", "melt and quench of the insulator on the channel with PET-MAD, 10 runs (277 atoms): 1,425 to 2,249 s each on 16 vCPUs (AMD EPYC).", "r²SCAN relaxation of the stack in our DFT code, 10 runs (373 atoms): 254 to 602 s each on 16 vCPUs (Intel Xeon)."]}